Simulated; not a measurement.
{"formula": "CdCoIO6", "space_group": "P312", "property": "electric field gradients and quadrupole couplings", "method": {"name": "r²SCAN", "program": "dft", "known_error": "In our tests on 74 crystals, 83 quadrupole couplings of various elements lay typically 10% from the measured ones, and within 25% four times in five, though small ones can be far off."}, "notes": ["The gradients are for atoms at rest. Vzz is the tensor's principal value of largest size. A coupling is the size of eQVzz/h, for the isotope's tabulated quadrupole moment Q (Stone, IAEA, INDC(NDS)-0833, 2021).", "Spin–orbit coupling is left out, which can move the gradients at and beside I. In our tests it moved some heavy elements' by next to nothing, and Bi's in Bi₂Se₃ by over half.", "The remaining notes are on the crystal's structure and ground state.", "The gap of an oxide of Zn, Cd, In or tetravalent Sn in r²SCAN is often half the real one."], "caution": "Some of these results are doubtful; see the notes after them.", "structure": {"cell": {"a": 4.984, "c": 4.888}, "sites": [["Cd", "1a", 0, 0, 0], ["Co", "1d", "1/3", "2/3", 0.5], ["I", "1f", "2/3", "1/3", 0.5], ["O", "6l", 0.3687, -0.0001, 0.7143]], "relaxed_in": "r²SCAN", "starting_structure": "a calculated one from the Alexandria database"}, "values": {"sites": {"Cd": {"Vzz_1e21_V_per_m2": -4.06, "asymmetry": 0.0}, "Co": {"Vzz_1e21_V_per_m2": 0.09, "asymmetry": 0.0, "isotope": "59Co", "quadrupole_coupling_size_MHz": 0.915, "highest_NQR_line_MHz": 0.196}, "I": {"Vzz_1e21_V_per_m2": 4.92, "asymmetry": 0.0, "Vzz_axis": "along c", "isotope": "127I", "quadrupole_coupling_size_MHz": 81.8, "highest_NQR_line_MHz": 24.5}, "O": {"Vzz_1e21_V_per_m2": -12.9, "asymmetry": 0.94, "isotope": "17O", "quadrupole_coupling_size_MHz": 8.01, "highest_NQR_line_MHz": 2.14}}}, "ground_state": {"method": "r²SCAN", "program": "dft", "energy_above_hull_meV_per_atom": 0, "magnetic_order": "none"}, "notes_on_the_results": {"notes": ["By Löwdin's projections, I's p orbital along the axis of Vzz holds 0.82 electrons, and the two across it 0.83 each on average. These counts move charge from anions to cations, so they compare only between sites with like neighbours, and to about 0.03 electron. In our tests an imbalance of under 0.2 electron followed the gradient poorly.", "Where the asymmetry is near 1, Vzz's sign and axis say little."]}, "run_times": {"this_property": ["r²SCAN single point with electric field gradients (9 atoms, 8×8×8 k-mesh): 17 s on 4 vCPUs (Intel Xeon).", "r²SCAN single point (9 atoms, 8×8×8 k-mesh): 20 s on 4 vCPUs (AMD EPYC).", "Together these used 2.5 vCPU-minutes."]}}